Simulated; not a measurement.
{"formula": "Ba3SiO3(PO4)(OH)", "space_group": "C2", "property": "refractive index and optical absorption", "method": {"name": "r²SCAN by independent particles, moved to HSE06's gap, without excitons, local fields, phonons or spin–orbit coupling", "program": "dft", "known_error": "In our tests on 54 crystals with direct gaps over 1.2 eV, it missed the refractive index measured below the gap by 3% on average, while Abbe numbers were about a quarter too high, and absorption near the edge was often only half the measured."}, "notes": ["The onsets share the error of HSE06's gap. In our tests on 19 crystals other than halides to which it gave over 6 eV, HSE06 missed the measured gap, mostly an edge of absorption, by 0.65 eV on average, and was usually too narrow.", "The remaining notes are on the crystal's structure and ground state.", "The gap in r²SCAN is typically 20 to 30% too narrow, by our tests."], "values": {"refractive_index_at_long_wavelengths": 1.74, "electronic_permittivity": 3.03, "refractive_index_at_589_nm": 1.76, "refractive_index_at_589_nm_by_polarisation": {"nearly perpendicular to the bc plane": 1.74, "at 3° from c": 1.76, "along b": 1.77}, "birefringence_at_long_wavelengths": 0.027, "birefringence_at_589_nm": 0.029, "abbe_number": 63, "onset_of_direct_absorption_at_1_per_μm_eV": 7.04, "onset_above_band_gap_eV": 0.19, "onset_of_direct_absorption_at_10_per_μm_eV": 7.42, "direct_absorption_at_589_nm_per_μm": 0, "efficiency_of_an_ideal_solar_cell_0.5_μm_thick_by_direct_absorption_percent": 0.0}, "structure": {"cell": {"a": 14.517, "b": 5.706, "c": 9.822, "beta": 102.88}, "sites": [["Ba", "2a", 0, 0, 0], ["Ba", "2b", 0, 0.4902, 0.5], ["Ba", "4c", 0.1898, 0.502, 0.8965], ["Ba", "4c", 0.1954, 0.9849, 0.4019], ["H", "4c", 0.0039, 0.1877, 0.2702], ["Si", "4c", 0.1234, 0.0029, 0.7106], ["P", "4c", 0.1115, 0.4811, 0.2072], ["O", "4c", 0.0021, 0.0384, 0.681], ["O", "4c", 0.0023, 0.4497, 0.1803], ["O", "4c", 0.137, 0.707, 0.1384], ["O", "4c", 0.1427, 0.7657, 0.6328], ["O", "4c", 0.1498, 0.491, 0.3671], ["O", "4c", 0.1514, 0.2629, 0.1468], ["O", "4c", 0.1561, 0.9929, 0.8793], ["O", "4c", 0.1583, 0.236, 0.6432]], "relaxed_in": "r²SCAN", "starting_structure": "a calculated one from the Open Quantum Materials Database"}, "ground_state": {"method": "r²SCAN", "program": "dft", "energy_above_hull_meV_per_atom": 3, "magnetic_order": "none"}, "notes_on_the_results": {"notes": ["Every transition is moved up by 0.97 eV, which makes the least direct gap 6.85 eV, as in HSE06. That is also its band gap.", "The transition across r²SCAN's least direct gap, at Γ, is forbidden or nearly so: its Kane energy 2|p|²/m is under 0.01 eV. The first transition at that point whose mean Kane energy is 1 eV or more lies 0.65 eV higher.", "Some polarisation reaches 1 per μm at 7.01 eV, and at 7.23 eV all of them do, a spread of 0.22 eV. The first polarisation lies along c and the last nearly perpendicular to the bc plane, 84° apart.", "Up to 14 eV, the mean ε₂, smoothed by 0.1 eV, has a peak of 4.2 at 9.8 eV."]}, "run_times": {"this_property": ["HSE06 single point with band energies (28 atoms, 16 k-points, bands at 6 k-points): 62 s on 16 vCPUs (Intel Xeon).", "r²SCAN single point with independent-particle optics (28 atoms, 50 k-points, 209 bands, k·p interpolation between the k-points): 71 s on 16 vCPUs (Intel Xeon).", "r²SCAN single point with independent-particle optics (28 atoms, 50 k-points, 1 k-point for the optics, 88 empty bands): 35 s on 16 vCPUs (Intel Xeon).", "Together these used 45 vCPU-minutes."]}}